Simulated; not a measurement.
{"fragment": "Ru(CH3C(CH2)CHC(CH2)CH2)(EtCp)", "formula": "RuC14H19", "abbreviations": {"EtCp": "ethylcyclopentadienyl, C7H9"}, "face": "Ru(10-15)", "about": "Part of a network of reactions for the thermal atomic layer deposition of Ru on itself. The slab was cut from the crystal at rev-vdW-DF2's lattice (a = 2.711, c = 4.276 Å), and is 7.2 Å thick, with its lowest 50% of atoms held. It has narrow (0001) terraces, between steps of both close-packed sorts. In rev-vdW-DF2's tests of this slab with Cl, CO and an adatom, a finer k-mesh than the energies' moved an energy of adsorption by up to 0.01 eV (0.6%), a wider cell (where the site was the same) by 0.01 eV (0.6%), and more held layers by 0.13 eV (7.0%), where the percentages are of those energies' mean size.", "method": "Plane-wave PAW DFT. rev-vdW-DF2 made the structures and vibrations, from starts that learned potentials proposed, and r²SCAN+rVV10, optB88-vdW and RPBE are single points on those structures. optB88-vdW is close kin to rev-vdW-DF2, so their agreement shows little, and RPBE has no dispersion, so it binds large fragments too weakly. A star marks what is adsorbed. Each fragment is alone in its cell on a clean face, where a film that grows is crowded and rough. Energies are electronic, with no zero-point energy unless they say so. The slab is Ru100, with its lowest 50 atoms held, in a cell of 1.69 nm² by 25 Å, with a dipole correction. Its k-mesh is 2×2 shifted for structures and 2×2 shifted for energies, which are extrapolated from a Gaussian smearing of 0.2 eV. Each energy had a search for lower electronic states. rev-vdW-DF2's also tested for a magnet, and the other methods have spin only where it found one. Free molecules and solids were relaxed in rev-vdW-DF2 too, in cells and meshes of their own, and each method has one cutoff for them and the slab. Atoms count as bonded within 1.22 times the sum of their covalent radii plus 0.1 Å, and hollows of different stacking aren't told apart. Wavenumbers are with the slab held still, so by the reduced mass the stretch of a bond to one of its atoms is too low, by up to about half where that atom is much the lighter.", "search": "The learned potential PET-MAD relaxed 112 starts, which were made by docking it at random sites. It then tried 96 changes to the lowest. Another learned potential relaxed 144 more starts. DFT relaxed 4 of the proposed structures. Its state came from none of those searches' starts, but from a second search or a saddle's descent.", "known_errors": ["Against 9 binding energies of H, O and small molecules on Ru, Rh and Ir, derived from measurements, the mean absolute error was 0.33 eV (29% of the mean size) in rev-vdW-DF2, 0.49 (43%) in r²SCAN+rVV10, 0.33 (29%) in optB88-vdW and 0.29 (25%) in RPBE. In rev-vdW-DF2, all of them were too strong. RPBE's error is mostly that of NH₃ and two alkanes, which it binds too weakly or not at all. In rev-vdW-DF2, 7 differences between them of over 0.2 eV (0.61 on average) were 25% off, and 100% had the right sign. So rev-vdW-DF2 missed our pass mark (0.2 eV and 25%, with differences under 50% off and 85% right in sign). Trends between faces are barely tested. No measured case had a halogen, a precursor or a large ligand, or was on Mo or a compound.", "In all 26 whole reactions that were checked against tabulated enthalpies (of metal halides, carbonyls and RuO₄), all four methods put the way from the gaseous precursor to the film too far uphill, by a mean 1.6 to 1.9 eV a molecule (47% to 57% of the mean size). Their spread doesn't show this error, and how it's shared among the steps is unknown.", "A random 75 early fragments were searched again, about three times as hard and from another seed. In rev-vdW-DF2 that found a state over 0.1 eV lower (3% of a mean formation energy) in 6 of them, by at most 0.8 eV. The larger ones among them had had about 50 to 65 starts on PET-MAD, where later ones have 112."], "first_starts_that_became_something_else_on_PET-MAD": {"Ru(cyclo[C(CH2CH3)CCHCHCH])(CH3C(CH2)CHC(CH2)CH2)* + H*": 3, "Ru(CH3C(CH)CHC(CH2)CH2)(EtCp)* + H*": 2, "Ru(cyclo[C(CH2CH3)CHCCHCH])(CH3C(CH2)CHC(CH2)CH2)* + H*": 2, "Ru(CH3C(CH2)CHC(CH2)CH2)* + (EtCp)*": 1, "others": 2}, "formation_energy_eV": {"reaction": "Ru(solid) + 14 CH4(g) → Ru(CH3C(CH2)CHC(CH2)CH2)(EtCp)* + 18.5 H2(g)", "rev-vdW-DF2": 9.29, "r²SCAN+rVV10": 10.44, "optB88-vdW": 9.28, "RPBE": 14.57, "range": "5.29 eV, 49% of their mean size (1.16 eV without RPBE)", "signs": "agree"}, "in_rev-vdW-DF2": {"bonded": "Ru to 5 Ru; C to 1 Ru (×8); H to 1 Ru", "bonds_to_the_slab_Å": {"Ru1–Ru(s)": [2.49, 2.59, 2.6, 2.73, 2.84], "C5–Ru(s)": [2.39], "C6–Ru(s)": [2.14], "C9–Ru(s)": [2.2], "C11–Ru(s)": [2.2], "C12–Ru(s)": [2.17], "H25–Ru(s)": [1.92], "C27–Ru(s)": [2.21], "C31–Ru(s)": [2.52], "C33–Ru(s)": [2.18]}, "own_bonds_Å": {"Ru1–C2": 2.22, "C2–C5": 1.47, "C5–C6": 1.44, "C5–C9": 1.46, "C9–C11": 1.44, "C11–C12": 1.47, "C11–C15": 1.51, "C19–C23": 1.53, "C23–H25": 1.16, "C23–C26": 1.5, "C26–C27": 1.44, "Ru1–C29": 2.25, "C27–C29": 1.48, "C29–C31": 1.44, "C26–C33": 1.45, "C31–C33": 1.44}, "bader_charge_e": -0.71, "bader_charges_e": {"Ru1": 0.23, "C2": -0.17, "C5": -0.06, "C6": -0.17, "C9": -0.12, "C11": -0.08, "C12": -0.19, "C15": 0.03, "C19": 0.03, "C23": 0.02, "C26": -0.07, "C27": -0.14, "C29": -0.13, "C31": -0.11, "C33": -0.14}, "work_function_eV": {"clean": 4.87, "with_it": 4.1}, "d_band_centre_of_the_bonded_atoms_when_clean_eV": -1.44, "largest_move_of_a_slab_atom_Å": 0.14, "wavenumbers_cm-1": "54 60 73 84 97 105 110 129 136 155 159 173 179 202 243 261 274 293 307 330 350 370 376 392 410 427 445 497 565 573 577 585 598 601 608 653 693 699 712 752 770 775 819 826 840 862 867 899 937 956 968 970 976 986 993 1025 1032 1042 1048 1090 1152 1155 1169 1217 1228 1262 1293 1306 1315 1322 1343 1345 1356 1382 1393 1398 1401 1408 1425 1432 1433 1446 1462 2266 2904 2923 2929 2932 2947 2981 2994 2995 3000 3006 3010 3010 3022 3066 3081 3101 3116 3136", "poses_and_their_eV_above_it_on_the_structures_mesh": [["Ru to 5 Ru; C to 1 Ru (×8); H to 1 Ru", 0.0], ["Ru to 5 Ru; C to 1 Ru (×6); C to 2 Ru (×2)", 0.5], ["Ru to 5 Ru; C to 1 Ru (×5); C to 2 Ru; C to 3 Ru; H to 1 Ru", 0.82]], "structure_Å": "Ru1 0.00 0.00 0.77; C2 -1.50 -0.37 2.35; H3 -1.33 0.46 3.05; H4 -1.06 -1.31 2.74; C5 -2.94 -0.55 2.07; C6 -3.46 -1.89 1.99; H7 -2.83 -2.67 2.41; H8 -4.53 -2.07 2.11; C9 -3.73 0.68 1.98; H10 -3.13 1.58 2.17; C11 -5.15 0.90 1.94; C12 -5.61 2.31 1.91; H13 -4.92 3.03 2.39; H14 -6.64 2.44 2.26; C15 -6.21 -0.13 2.25; H16 -6.24 -0.32 3.34; H17 -6.07 -1.09 1.73; H18 -7.19 0.24 1.93; C19 4.70 3.73 2.60; H20 5.75 4.06 2.52; H21 4.09 4.51 2.10; H22 4.42 3.68 3.66; C23 4.52 2.38 1.92; H24 5.20 1.62 2.33; H25 4.99 2.53 0.87; C26 3.12 1.84 1.97; C27 2.77 0.46 2.20; H28 3.49 -0.26 2.61; C29 1.33 0.41 2.53; H30 0.93 -0.33 3.22; C31 0.84 1.77 2.45; H32 -0.12 2.13 2.81; C33 1.94 2.65 2.13; H34 1.96 3.71 2.36; Ru(s) 0.75 0.51 -1.67; Ru(s) -0.53 -1.84 -0.83; Ru(s) -1.87 0.71 -0.87; Ru(s) 2.64 -0.02 0.05; Ru(s) 1.33 2.40 0.05; Ru(s) -3.03 -1.57 -0.08; Ru(s) -4.38 0.82 -0.12; Ru(s) -5.60 3.17 -0.08; Ru(s) 3.95 2.24 -0.73"}, "notes_on_the_results": {"doubts": ["It has a ring that lies on the slab, and holds its Ru by only one carbon, so it's well on the way to splitting."]}, "run_times": ["a search for a fragment's poses with the learned potential PET-MAD (134 atoms): 2,007 s on 16 vCPUs (AMD EPYC).", "relaxations with a learned potential, and not DFT (134 atoms): 39 s on one shared H100.", "rev-vdW-DF2 relaxation of a slab, 5 runs (100 to 134 atoms): 60 to 1,371 s each on 16 vCPUs (AMD EPYC, Intel Xeon).", "rev-vdW-DF2 single point on a slab, with a search for lower electronic states, 3 runs (100 to 134 atoms): 44 to 731 s each on 16 vCPUs (AMD EPYC).", "r²SCAN+rVV10 single point on a slab, with a search for lower electronic states, 2 runs (100 to 134 atoms): 226 to 325 s each on 16 vCPUs (AMD EPYC).", "optB88-vdW single point on a slab, with a search for lower electronic states, 2 runs (100 to 134 atoms): 54 to 133 s each on 16 vCPUs (AMD EPYC).", "RPBE single point on a slab, with a search for lower electronic states, 2 runs (100 to 134 atoms): 59 to 154 s each on 16 vCPUs (Intel Xeon).", "rev-vdW-DF2 force constants of an adsorbate by finite differences in the DFT code, 6 runs (134 atoms): 1,250 to 3,266 s each on 16 vCPUs (AMD EPYC, Intel Xeon)."]}